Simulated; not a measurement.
{"formula": "BaCuPo2O7", "space_group": "Ama2", "property": "band gap", "method": {"name": "HSE06, without phonons or spin–orbit coupling, but for the values that name the coupling", "program": "dft", "known_error": "In our tests on nine magnetic oxides of copper, HSE06's gap was always wider than the measured one, by 1.4 eV on average."}, "notes": ["Whether the gap is direct is judged in the zone of the magnetic cell, which is twice as large as the crystal's primitive cell and folds its bands.", "That is with the moments along c, and is only an estimate, since a magnet's band edges may be other states in the two methods.", "The remaining notes are on the crystal's structure and ground state.", "Nearly all the compounds of Po from which the hull is built are copies of like elements' compounds, so a missing competing phase is likelier than usual.", "r²SCAN binds monovalent Cu in oxides too weakly against divalent Cu and the metal, by about 0.1 eV for each Cu atom in our test against measurement. So it makes Cu₂O unstable against CuO and Cu, though the real one is stable.", "r²SCAN can choose the wrong magnetic order, or give one to a crystal that really has none."], "caution": "The crystal's structure or ground state is in some doubt; see the notes after the results.", "values": {"band_gap_eV": 1.67, "gap_type": "direct", "least_direct_gap_eV": 1.67, "band_gap_with_spin_orbit_eV": 1.7, "sizes_of_the_largest_moments_within_atomic_spheres_μB": {"Cu": 0.73}}, "structure": {"cell": {"a": 5.661, "b": 15.84, "c": 7.383}, "sites": [["Ba", "4b", 0.25, 0.2104, 0], ["Cu", "4b", 0.25, 0.1366, 0.4915], ["Po", "4b", 0.25, 0.421, 0.7383], ["Po", "4b", 0.25, 0.4288, 0.2467], ["O", "4a", 0, 0, 0.1081], ["O", "4b", 0.25, 0.356, 0.495], ["O", "4b", 0.25, 0.4882, 0.9734], ["O", "8c", 0.0085, 0.1603, 0.3159], ["O", "8c", 0.0152, 0.1473, 0.6833]], "relaxed_in": "r²SCAN", "starting_structure": "a guess, made by putting other elements into another crystal's structure, with its cell estimated from like compounds, by learned potentials and a fit to DFT's volumes"}, "ground_state": {"method": "r²SCAN", "program": "dft", "energy_above_hull_meV_per_atom": 43, "band_gap_eV": 0.56, "band_gap_with_spin_orbit_eV": 0.59, "magnetic_order": "antiferromagnetic"}, "notes_on_the_results": {"notes": ["The gap with spin–orbit coupling is HSE06's, plus the 0.03 eV that the coupling adds to the gap in r²SCAN on this structure.", "The coupling changes the ground state's gap by at most a third, and on average narrows its direct gaps by under a third of the least one, so the bands are taken not to be inverted by it.", "The remaining notes are on the crystal's structure and ground state.", "The ground state's band edges weren't searched for again with spin–orbit coupling, so its gap with that may be too wide."]}, "run_times": {"this_property": ["HSE06 single point with band energies (44 atoms, 12 k-points, bands at 7 k-points, spin-polarised): 6.1 min on 32 vCPUs (Intel Xeon)."]}}